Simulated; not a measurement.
{"material": "amorphous B₂Ti₂O₇ on GaN", "family": "amorphous insulators on GaN and silicon carbide", "design": {"channel": "GaN", "host": "B", "guest": "Ti", "share": 0.5, "nitrogen": 0}, "what": "one cell of amorphous B₂Ti₂O₇", "formula": "Ti20B20O70", "method": "Quenched from the melt with the learned potential PET-MAD, which also gave the vibrations, and relaxed with its cell in r²SCAN (our DFT code). The gap with vibrations is from one snapshot, so its difference from the gap at rest is noisy. A gap is at Γ. It passes over one filled level for every 20 anions, and up to as many empty ones that are spread over fewer than ten atoms. The optical permittivity is from r²SCAN in VASP.", "check_against_measurements": {"summary": "Barriers for holes were compared with 18 photoemission values from three groups, mostly of simple oxides on GaN. A change of insulator within one group's values was 0.63 eV off, against 1.03 eV for predicting no change, but among the metal oxides alone it was hardly better than predicting no change. Barriers for electrons failed the same check (1.6 eV off, no better than no change), and oxynitrides, the interface's own dipole and the other properties are unchecked.", "properties": {"barrier for holes": {"bar": "missed, with an error in a change of 0.63 eV, where 0.5 was allowed and predicting no change gives 1.03", "least_change_taken_as_resolved": "0.65 eV"}}, "failed": {"barrier for electrons": "an error in a change of 1.63 eV, against a bar of 0.50 and 1.60 for predicting no change"}}, "known_limit": "Against 12 measured cases on GaN and SiC, ten of this method's conduction edges were within about 0.8 eV, as often high as low. MgO's was about 3 eV too low, and that of an oxide of Al and Ti 1.5 eV too high. So a change in the barrier for electrons between insulators was no better than predicting none.", "caveats": ["By our own rule, a cell is partly crystallised if its cations' strongest Bragg peak is over half a perfect crystal's. Glassy ones have 0.15 to 0.4 of it, and some lie between.", "The hybrid's gaps of these glasses can miss those of real films by about 2 eV either way. Silica's is 9.9 eV against a measured 8.9 (Afanas'ev and Stesmans, 2000), and MgO's barriers on GaN are 2.3 eV for holes and 0.1 for electrons, against a measured 1.2 and 2.8 (Supardan and colleagues, 2019)."], "quench_ps": 14.7, "partly_crystallised": false, "density_g_cm3": 2.637, "optical_permittivity_zz": 3.371, "gap_ev": {"r2scan": 3.475, "hse06": 4.725, "dielectric_dependent_pbe0": 5.968, "dielectric_dependent_pbe0_with_vibrations": 5.784}, "cations": {"B": {"anions_around": 3.1, "median_bond_angstrom": 1.375}, "Ti": {"anions_around": 5.45, "median_bond_angstrom": 1.919}}, "largest_force_left_ev_angstrom": 0.048, "structure_from_learned_potential": {"lattice_angstrom": [[11.333, 0.0, 0.0], [0.0, 11.333, 0.0], [0.0, 0.0, 11.333]], "sites_fractional": [["O", 0.3292, 0.7145, 0.4192], ["B", 0.2437, 0.9492, 0.1188], ["O", 0.5188, 0.4253, 0.6202], ["O", 0.6529, 0.7913, 0.7961], ["B", 0.8473, 0.7022, 0.4977], ["O", 0.3934, 0.4579, 0.4523], ["B", 0.6389, 0.7276, 0.8975], ["O", 0.1899, 0.3313, 0.3201], ["O", 0.4543, 0.9801, 0.2935], ["Ti", 0.0583, 0.9188, 0.243], ["O", 0.1586, 0.5354, 0.0751], ["Ti", 0.4694, 0.4469, 0.1358], ["O", 0.3682, 0.5485, 0.224], ["Ti", 0.6509, 0.2977, 0.6395], ["O", 0.0811, 0.2881, 0.0072], ["O", 0.2489, 0.1646, 0.4297], ["O", 0.0114, 0.8521, 0.7349], ["Ti", 0.3061, 0.554, 0.3646], ["B", 0.0638, 0.7586, 0.4591], ["O", 0.5849, 0.5482, 0.4583], ["O", 0.5821, 0.41, 0.0027], ["B", 0.3853, 0.1616, 0.0716], ["B", 0.1631, 0.2396, 0.3912], ["O", 0.1365, 0.0056, 0.0993], ["Ti", 0.9296, 0.3618, 0.1004], ["O", 0.3072, 0.908, 0.4691], ["O", 0.287, 0.5488, 0.9186], ["O", 0.977, 0.0486, 0.913], ["B", 0.1128, 0.4254, 0.2954], ["Ti", 0.0436, 0.6965, 0.6948], ["O", 0.1113, 0.5516, 0.6467], ["O", 0.1448, 0.5292, 0.346], ["Ti", 0.2038, 0.4006, 0.9876], ["O", 0.5557, 0.1621, 0.62], ["O", 0.2435, 0.3492, 0.8154], ["Ti", 0.3893, 0.7986, 0.0012], ["O", 0.7634, 0.6683, 0.1141], ["Ti", 0.2582, 0.0492, 0.5402], ["O", 0.0444, 0.0383, 0.3397], ["Ti", 0.5224, 0.8178, 0.6967], ["O", 0.3425, 0.7798, 0.6319], ["B", 0.7998, 0.9416, 0.153], ["Ti", 0.2157, 0.5135, 0.7602], ["O", 0.5076, 0.1675, 0.3424], ["O", 0.3375, 0.3752, 0.0672], ["O", 0.5067, 0.9758, 0.7069], ["O", 0.5712, 0.3354, 0.4482], ["Ti", 0.5956, 0.2615, 0.9408], ["Ti", 0.0246, 0.0146, 0.7531], ["O", 0.0566, 0.7941, 0.3485], ["O", 0.9072, 0.0949, 0.6825], ["O", 0.3898, 0.7799, 0.826], ["O", 0.9676, 0.7121, 0.5241], ["B", 0.4407, 0.0983, 0.2712], ["O", 0.907, 0.1988, 0.1178], ["O", 0.361, 0.5373, 0.6928], ["O", 0.2922, 0.1655, 0.9882], ["O", 0.5779, 0.5745, 0.1387], ["O", 0.1621, 0.0993, 0.8253], ["O", 0.7062, 0.8753, 0.1864], ["O", 0.9214, 0.6112, 0.7904], ["O", 0.6915, 0.6173, 0.8992], ["O", 0.5702, 0.7696, 0.9885], ["B", 0.9927, 0.1175, 0.4163], ["O", 0.7707, 0.0393, 0.091], ["O", 0.7866, 0.2334, 0.5786], ["B", 0.808, 0.1502, 0.0669], ["Ti", 0.0986, 0.1227, 0.9769], ["B", 0.8606, 0.1418, 0.5809], ["O", 0.7414, 0.217, 0.9941], ["O", 0.1261, 0.0261, 0.6094], ["O", 0.0185, 0.4083, 0.2239], ["O", 0.8941, 0.0881, 0.4751], ["O", 0.3538, 0.1108, 0.6656], ["O", 0.4406, 0.7808, 0.1556], ["B", 0.9609, 0.5246, 0.8743], ["Ti", 0.7327, 0.5979, 0.729], ["B", 0.2816, 0.7908, 0.5147], ["Ti", 0.7208, 0.5277, 0.0545], ["O", 0.5005, 0.1751, 0.0465], ["O", 0.3282, 0.9415, 0.0321], ["O", 0.0472, 0.2244, 0.4284], ["O", 0.1565, 0.7646, 0.5366], ["O", 0.6615, 0.2842, 0.7905], ["O", 0.5185, 0.3508, 0.2473], ["O", 0.2515, 0.7226, 0.0278], ["O", 0.2432, 0.8884, 0.2239], ["O", 0.7953, 0.709, 0.3924], ["B", 0.479, 0.5272, 0.6772], ["B", 0.4798, 0.0866, 0.6655], ["B", 0.3032, 0.7532, 0.7446], ["Ti", 0.6376, 0.6934, 0.4522], ["O", 0.0753, 0.4899, 0.8653], ["O", 0.774, 0.6866, 0.5922], ["O", 0.5554, 0.6162, 0.7027], ["O", 0.915, 0.9107, 0.1779], ["O", 0.5714, 0.8059, 0.5501], ["O", 0.1959, 0.7071, 0.7732], ["B", 0.532, 0.2849, 0.3463], ["B", 0.2292, 0.6064, 0.01], ["O", 0.8898, 0.48, 0.9629], ["O", 0.4584, 0.223, 0.8377], ["B", 0.5148, 0.444, 0.488], ["Ti", 0.4012, 0.8344, 0.305], ["Ti", 0.6236, 0.7411, 0.1605], ["Ti", 0.3111, 0.2004, 0.8196], ["O", 0.3576, 0.132, 0.188], ["O", 0.7411, 0.4606, 0.6772], ["O", 0.7897, 0.4168, 0.1491], ["O", 0.5579, 0.7537, 0.3237]]}, "structure_after_r2scan": {"lattice_angstrom": [[11.014, 0.119, -0.087], [0.119, 11.42, -0.147], [-0.087, -0.147, 11.485]], "sites_fractional": [["O", 0.3348, 0.7177, 0.4208], ["B", 0.2425, 0.9558, 0.1202], ["O", 0.5213, 0.4305, 0.615], ["O", 0.6573, 0.7934, 0.8006], ["B", 0.8479, 0.6971, 0.4969], ["O", 0.3886, 0.4569, 0.4491], ["B", 0.6413, 0.73, 0.8983], ["O", 0.1815, 0.3218, 0.3224], ["O", 0.4551, 0.9817, 0.3077], ["Ti", 0.0585, 0.9194, 0.2459], ["O", 0.1567, 0.5449, 0.0672], ["Ti", 0.4723, 0.4475, 0.1369], ["O", 0.3716, 0.5533, 0.227], ["Ti", 0.6448, 0.2981, 0.6426], ["O", 0.0769, 0.2945, 0.9897], ["O", 0.244, 0.1627, 0.4365], ["O", 0.0078, 0.8509, 0.7355], ["Ti", 0.305, 0.5582, 0.3634], ["B", 0.0656, 0.7625, 0.4613], ["O", 0.581, 0.5473, 0.4541], ["O", 0.5791, 0.4063, 0.0012], ["B", 0.3852, 0.1637, 0.0787], ["B", 0.1546, 0.2364, 0.3959], ["O", 0.132, 0.0128, 0.1043], ["Ti", 0.9288, 0.3555, 0.0851], ["O", 0.3059, 0.909, 0.4762], ["O", 0.2906, 0.5482, 0.9166], ["O", 0.9685, 0.0428, 0.913], ["B", 0.1117, 0.4183, 0.2883], ["Ti", 0.0434, 0.6962, 0.6927], ["O", 0.1096, 0.5489, 0.6485], ["O", 0.143, 0.5234, 0.3368], ["Ti", 0.2021, 0.4055, 0.9842], ["O", 0.5487, 0.1661, 0.6249], ["O", 0.2541, 0.3468, 0.8179], ["Ti", 0.3933, 0.804, 0.0011], ["O", 0.7685, 0.6646, 0.115], ["Ti", 0.2526, 0.0498, 0.5455], ["O", 0.0349, 0.0406, 0.3393], ["Ti", 0.5263, 0.8235, 0.6976], ["O", 0.3484, 0.7802, 0.6344], ["B", 0.7994, 0.941, 0.1486], ["Ti", 0.2192, 0.5094, 0.7603], ["O", 0.5218, 0.1692, 0.3325], ["O", 0.3349, 0.3795, 0.0722], ["O", 0.5102, 0.9798, 0.7105], ["O", 0.5732, 0.3345, 0.4474], ["Ti", 0.5955, 0.2569, 0.9416], ["Ti", 0.0179, 0.0109, 0.7557], ["O", 0.0596, 0.8002, 0.3537], ["O", 0.8914, 0.0853, 0.6872], ["O", 0.3946, 0.7831, 0.8266], ["O", 0.9698, 0.7137, 0.523], ["B", 0.4464, 0.0963, 0.2739], ["O", 0.9282, 0.1854, 0.1003], ["O", 0.3619, 0.5406, 0.6917], ["O", 0.2885, 0.1699, 0.997], ["O", 0.5741, 0.5796, 0.1268], ["O", 0.1557, 0.0988, 0.8329], ["O", 0.7048, 0.8782, 0.1845], ["O", 0.9206, 0.6144, 0.7931], ["O", 0.6893, 0.6174, 0.8969], ["O", 0.5752, 0.7744, 0.9905], ["B", 0.9835, 0.1175, 0.4204], ["O", 0.7705, 0.0398, 0.0897], ["O", 0.786, 0.2357, 0.5849], ["B", 0.8178, 0.1425, 0.0585], ["Ti", 0.0848, 0.1244, 0.984], ["B", 0.8535, 0.1371, 0.5862], ["O", 0.7522, 0.2154, 0.9895], ["O", 0.118, 0.0266, 0.614], ["O", 0.0234, 0.4027, 0.2053], ["O", 0.8887, 0.0833, 0.4816], ["O", 0.3463, 0.1098, 0.6722], ["O", 0.4432, 0.7906, 0.156], ["B", 0.9602, 0.5264, 0.8718], ["Ti", 0.7381, 0.5965, 0.729], ["B", 0.2862, 0.7922, 0.5176], ["Ti", 0.7212, 0.5295, 0.0473], ["O", 0.5015, 0.1852, 0.0554], ["O", 0.3254, 0.9451, 0.0322], ["O", 0.0363, 0.2242, 0.4333], ["O", 0.1603, 0.7639, 0.5396], ["O", 0.6494, 0.2933, 0.7938], ["O", 0.53, 0.3556, 0.2475], ["O", 0.2553, 0.7258, 0.0223], ["O", 0.2436, 0.893, 0.2222], ["O", 0.7931, 0.7048, 0.3931], ["B", 0.4821, 0.533, 0.6724], ["B", 0.477, 0.0914, 0.6771], ["B", 0.3075, 0.7528, 0.7446], ["Ti", 0.6341, 0.6912, 0.4547], ["O", 0.0774, 0.4895, 0.8617], ["O", 0.7772, 0.6762, 0.5901], ["O", 0.5587, 0.6218, 0.6962], ["O", 0.9176, 0.9044, 0.169], ["O", 0.5738, 0.8086, 0.551], ["O", 0.198, 0.7073, 0.7705], ["B", 0.5414, 0.2864, 0.3415], ["B", 0.2311, 0.6108, 0.005], ["O", 0.8886, 0.4799, 0.9565], ["O", 0.4631, 0.1865, 0.8437], ["B", 0.5143, 0.4439, 0.484], ["Ti", 0.4023, 0.8368, 0.3078], ["Ti", 0.6254, 0.7417, 0.1622], ["Ti", 0.306, 0.1919, 0.8304], ["O", 0.3597, 0.1245, 0.1897], ["O", 0.747, 0.4578, 0.6848], ["O", 0.7881, 0.4131, 0.1379], ["O", 0.5598, 0.7517, 0.3218]]}, "run_times": ["r²SCAN and HSE06 on the channel's crystal in our DFT code (4 atoms): 11 s on 16 vCPUs (Intel Xeon).", "melt, quench and vibrations of the glass with PET-MAD, 6 runs (110 atoms): 1,914 to 2,860 s each on 4 vCPUs (AMD EPYC).", "r²SCAN relaxation of the glass in our DFT code, 6 runs (110 atoms): 242 to 987 s each on 16 vCPUs (AMD EPYC, Intel Xeon).", "levels of the glass in our DFT code, once with HSE06 and twice with dielectric-dependent PBE0, 6 runs (110 atoms): 272 to 730 s each on 16 vCPUs (AMD EPYC, Intel Xeon).", "melt and quench of the insulator on the channel with PET-MAD, 10 runs (298 atoms): 1,290 to 2,021 s each on 16 vCPUs (AMD EPYC).", "r²SCAN relaxation of the stack in our DFT code, 10 runs (388 atoms): 454 to 888 s each on 16 vCPUs (AMD EPYC)."]}